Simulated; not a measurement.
{"formula": "PbSe", "space_group": "Fm-3m", "property": "the electronic and static permittivities, Born charges and optical vibrations at Γ", "method": {"name": "the dielectric response, starting from the crystal as relaxed in B3LYP", "program": "our DFT code", "run_in": "B3LYP", "by_quantity": ["birefringence: B3LYP, of the electrons alone, at long wavelengths; in size", "refractive index: B3LYP, of the electrons alone, at long wavelengths"], "in_general": "Perturbation theory gives the electronic permittivity and, except in most magnets, the Born charges. Where it can't take the ground state's functional, another stands in. Harmonic vibrations give the ions' part. Against measurements, r²SCAN's electronic permittivity was typically 5% off (HSE06's 2%), at worst 31% high or 66% low, and the top frequency 3%. Across 120 crystals, r²SCAN's static permittivity was typically 4% off below 20, and 21% above. Our DFT code gives the electrons' response and force constants. A repeat uses VASP. Our own scripts take slopes where runs give only forces or Berry phases, impose symmetry and sum rules, find the modes, and apply Gonze and Lee's formulas."}, "caution": "Some of these results are doubtful; see the notes after them.", "values": {"electronic_permittivity": 14.6, "static_permittivity": null, "refractive_index": 3.821, "birefringence": 0, "lowest_optical_vibration_at_Γ_in_cm⁻¹": -44, "highest_vibration_at_Γ_without_the_longitudinal_shift_in_cm⁻¹": -44, "highest_vibration_at_Γ_with_the_longitudinal_shift_in_cm⁻¹": 143}, "structure": {"cell": {"a": 6.295}, "sites": [["Pb", "4a", 0, 0, 0], ["Se", "4b", 0.5, 0.5, 0.5]], "relaxed_in": "B3LYP", "starting_structure": "a measured one from the Crystallography Open Database"}, "notes_on_the_results": {"notes": ["Our DFT code calculated the response to a field and the vibrations at Γ by perturbation theory in B3LYP, for the relaxed crystal. The field's k-mesh was a little too coarse. So the response is corrected by two thirds of the change that r²SCAN shows from that mesh to a converged one, since HSE06's electronic permittivity changed by about that share in our tests. Uncorrected, its mean is 14.41.", "Electronic permittivity ε∞, with the ions held: 14.60. Well below the gap and above the vibrations, the mean gives a refractive index of 3.821.", "Born charges in e, as means over directions: Pb +4.86, Se −4.86.", "The static permittivity is too unsure to count as a result. A vibration at Γ is imaginary, at 44i cm⁻¹, so in B3LYP the crystal would distort, unless zero-point motion or heat holds it. The ions' response holds only at a minimum. Moving the atoms along the vibration at 44i cm⁻¹ would lower the space group to I4mm, R3m or Imm2, or further, depending on how its components are combined. From the electrons and the real vibrations alone, the static permittivity would be 14.6.", "Optical vibrations at Γ, without the longitudinal shift, in cm⁻¹: 44i* (×3). Those marked * are infrared-active. With the field that a long polar wave brings, the highest frequency in any direction is 143 cm⁻¹."], "on_the_method": {"caveats": ["Our DFT code calculated the response to a field and the vibrations at Γ by perturbation theory in B3LYP, for the relaxed crystal. The field's k-mesh was a little too coarse. So the response is corrected by two thirds of the change that r²SCAN shows from that mesh to a converged one, since HSE06's electronic permittivity changed by about that share in our tests.", "The static permittivity is too unsure to count as a result. A vibration at Γ is imaginary, at 44i cm⁻¹, so in B3LYP the crystal would distort, unless zero-point motion or heat holds it."]}}, "run_times": {"this_calculation": ["Our DFT code, B3LYP DFPT Γ-point phonons with their ground state (2 atoms, 7×7×7 k-mesh): 37 s on 16 vCPUs (Intel Xeon).", "Our DFT code, B3LYP single point (2 atoms, 5×5×5 k-mesh): 16 s on 16 vCPUs (Intel Xeon).", "Our DFT code, B3LYP DFPT permittivity and Born charges with their ground state, 2 runs (2 atoms): 11 s (5×5×5 k-mesh) and 40 s (8×8×8 k-mesh) on 16 vCPUs (Intel Xeon).", "Our DFT code, r²SCAN DFPT permittivity and Born charges with their ground state, 2 runs (2 atoms): 14 s (8×8×8 k-mesh) and 40 s (7×7×7 k-mesh, 8×8×8 k-mesh for the field's response in a reduced basis, 14×14×14 k-mesh for the sum of the electric susceptibility) on 4 vCPUs (Intel Xeon).", "Together these used 31 vCPU-minutes."]}}